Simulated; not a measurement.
{"formula": "InGa2Al", "space_group": "P4/mmm", "property": "Bader charges", "method": {"name": "r²SCAN, with Bader's analysis of the density", "program": "our DFT code", "known_error": "In our tests on over 100 crystals, our DFT code's and VASP's mean charges of an element differed by 0.01 e in the median, and by about 0.3 e at most, in perchlorates, where our DFT code's match a calculation with all the electrons."}, "notes": ["A Bader charge is not an oxidation state: in a salt it's usually smaller, and in an alloy it also counts how the atoms share the space.", "Our own script averages the atoms' charges, and gives any maximum of the density on a bond between two like atoms of a non-metal or metalloid to those atoms.", "Electrons between the atoms, as in an electride, count as an atom's unless the density has a maximum there."], "values": {"mean_charges_e": {"In": 0.13, "Ga": -0.35, "Al": 0.57}, "mean_basin_volumes_Å3": {"In": 22.7, "Ga": 20.4, "Al": 14.5}}, "structure": {"cell": {"a": 3.031, "c": 8.491}, "sites": [["In", "1a", 0, 0, 0], ["Ga", "2h", 0.5, 0.5, 0.2826], ["Al", "1b", 0, 0, 0.5]], "relaxed_in": "r²SCAN", "starting_structure": "a calculated one from the Alexandria database"}, "ground_state": {"method": "r²SCAN", "program": "our DFT code", "energy_above_hull_meV_per_atom": 119, "magnetic_order": "none"}, "run_times": {"this_property": ["Our DFT code, r²SCAN single point with Bader charges (4 atoms, 2,704 k-points): 14 s on 4 vCPUs (AMD EPYC)."]}}